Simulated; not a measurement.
{"formula": "Na2EuGe6O14", "space_group": "C2", "property": "relaxed structure and formation energy", "method": {"name": "r²SCAN", "program": "dft", "known_error": "On oxides and halides in our tests, it missed measured formation enthalpies by 0.07 eV per atom and volumes by 1% on average. Its competing phases and elements may have used any of our builds. Put on one zero, their energies agreed within 0.13 meV per atom in nine of ten, but about one magnetic run in fifty ended in another state."}, "notes": ["A learned potential took the relaxation's first steps, and DFT finished it. No distortion of lower symmetry was looked for, except any that an order of spins or orbitals brings, so the crystal may be unstable against one.", "The hull is built from a list of measured and predicted phases of these elements, in the same method. Most of those were relaxed by a learned potential and then loosely by DFT, which in a few left the potential's cell as it was.", "The states at the Fermi level are averaged over about 0.1 eV.", "A label such as Ge1 counts that element's sites, in the structure's order.", "Our list of phases has no other structure of this formula, so none was compared.", "r²SCAN can make the volume of a compound of divalent Eu 5% too small.", "r²SCAN can choose the wrong magnetic order in a metal."], "caution": "Some of these results are doubtful; see the notes after them.", "structure": {"cell": {"a": 14.247, "b": 8.26, "c": 4.894, "beta": 90.11}, "sites": [["Na", "4c", 0.2106, 0, 0.9958], ["Eu", "2a", 0, 0.6277, 0], ["Ge", "2a", 0, 0.2006, 0], ["Ge", "2b", 0, 0.965, 0.5], ["Ge", "4c", 0.1238, 0.3311, 0.5037], ["Ge", "4c", 0.1671, 0.7086, 0.5165], ["O", "4c", 0.0455, 0.3718, 0.233], ["O", "4c", 0.0625, 0.0529, 0.2307], ["O", "4c", 0.0767, 0.8267, 0.6722], ["O", "4c", 0.1059, 0.1886, 0.7632], ["O", "4c", 0.1455, 0.5177, 0.6791], ["O", "4c", 0.1606, 0.7014, 0.1723], ["O", "4c", 0.2302, 0.2868, 0.3312]], "relaxed_in": "r²SCAN", "before_relaxation": {"source": "a guess, made by putting other elements into another crystal's structure, and relaxing or resizing it with learned potentials", "space_group": "C2", "cell": {"a": 14.216, "b": 8.286, "c": 4.902, "beta": 90.12}, "sites": [["Na", "4c", 0.2074, 0, 0.9915], ["Eu", "2a", 0, 0.6291, 0], ["Ge", "2a", 0, 0.2026, 0], ["Ge", "2b", 0, 0.9685, 0.5], ["Ge", "4c", 0.1229, 0.3317, 0.5042], ["Ge", "4c", 0.1663, 0.7101, 0.515], ["O", "4c", 0.0444, 0.3737, 0.233], ["O", "4c", 0.0635, 0.0572, 0.2326], ["O", "4c", 0.0759, 0.8286, 0.6721], ["O", "4c", 0.1056, 0.1886, 0.7631], ["O", "4c", 0.1425, 0.5198, 0.6763], ["O", "4c", 0.1591, 0.7039, 0.1701], ["O", "4c", 0.2302, 0.2881, 0.3352]]}}, "values": {"formation_energy_eV_per_atom": -2.013, "energy_above_hull_meV_per_atom": 9, "cohesive_energy_eV_per_atom": 4.94, "band_gap_eV": 0.0, "states_at_fermi_level_per_eV_per_atom": 0.19, "unenhanced_sommerfeld_coefficient_mJ_per_K2_per_mol_of_atoms": 0.44, "density_g_per_cm3": 4.95, "volume_Å3_per_atom": 12.52, "magnetic_order": "ferromagnetic", "kind_of_order_is_decided_in_this_method": false, "net_moment_μB_per_formula_unit": 6.85, "dimensions_of_bonding": 3, "is_polar": true, "nearest_neighbours_Å": {"Ge–O": 1.69, "Na–O": 2.44, "Eu–O": 2.49}, "neighbours": {"Na": "8 O at 2.44 to 2.90 Å", "Eu": "8 O at 2.49 to 2.76 Å", "Ge1": "6 O (2 at 1.89, 2 at 1.91 and 2 at 1.93 Å) [GeO₆ octahedron, angles 86 to 99°]", "Ge2, Ge3 and Ge4": "4 O at 1.69 to 1.79 Å [GeO₄ tetrahedron, angles 100 to 131°]", "O1": "2 Ge at 1.76 and 1.93 Å (121° apart) and 1 Eu at 2.49 Å", "O2 and O4": "2 Ge at 1.75 to 1.91 Å (119 to 122° apart) and 1 Na at 2.44 Å", "O3 and O5": "2 Ge at 1.79 Å (125 to 126° apart), 1 Eu at 2.54 to 2.76 Å and 1 Na at 2.60 to 2.86 Å", "O6": "1 Ge at 1.69 Å, 1 Eu at 2.51 Å and 2 Na at 2.61 and 2.71 Å", "O7": "2 Ge at 1.76 and 1.77 Å (126° apart) and 2 Na at 2.53 and 2.90 Å"}, "shortest_distances_of_other_pairs_Å": {"Ge–Ge": 3.13, "Na–Ge": 3.42, "Eu–Ge": 3.43}, "lowest_mixture_of_other_formulas": [{"formula": "Na4Ge9O20", "space_group": "I4_1/a", "share_of_atoms": 0.717, "formation_energy_eV_per_atom": -1.894, "structure_is_from": "the Materials Project"}, {"formula": "Eu5Ge3O13", "space_group": "P6_3/m", "share_of_atoms": 0.183, "formation_energy_eV_per_atom": -2.723, "structure_is_by_analogy": true}, {"formula": "GeO2", "space_group": "P4_2/mnm", "share_of_atoms": 0.091, "formation_energy_eV_per_atom": -1.818, "structure_is_from": "the Materials Project"}, {"formula": "Ge", "share_of_atoms": 0.009}], "energy_above_that_mixture_meV_per_atom": 9}, "notes_on_the_results": {"notes": ["Through its 8 O, Na shares edges with 2 Na, 2 Eu and 3 Ge, and corners with 8 Ge. Through its 8 O, Eu shares edges with 4 Na and 3 Ge, and corners with 8 Ge. Through its 6 O, Ge1 shares edges with 2 Na and 1 Eu, and corners with 6 Ge (Ge–O–Ge 119 to 122°). Through their 4 O, Ge2 and Ge3 each share corners with 4 Na, 2 Eu and 4 Ge (Ge–O–Ge 119 to 126°). Through its 4 O, Ge4 shares edges with 2 Na and 1 Eu, and corners with 2 Na, 1 Eu and 3 Ge (Ge–O–Ge 125 to 126°).", "The formation energy is relative to bcc Na, distorted bcc Eu (antiferromagnetic in r²SCAN), diamond Ge and O₂ molecules.", "The relaxed crystal is itself among the listed phases, one built by analogy with a form of Na₂CaGe₆O₁₄.", "Going by its formulas, the lowest mixture of competing phases holds more trivalent Eu than the crystal does. r²SCAN binds that ion too weakly, and so puts the crystal too low against that mixture.", "The magnetic order is undecided, since the lowest states are too close to rank with confidence.", "It has no gap, as the valence and conduction bands overlap, by at least 0.54 eV. r²SCAN puts europium's filled 4f states too high, which often closes a gap, and then makes its magnetic order unreliable. In that functional the crystal's electrons nearly fill whole bands, so the real one may well be a semiconductor."]}, "run_times": {"relaxation_and_ground_state": ["The learned potential PET-OMat, first guess at the structure, which DFT may not use (23 atoms): 13 s on 4 vCPUs (Intel Xeon).", "r²SCAN single point (23 atoms, 36 k-points, spin-polarised): 2.9 min on 4 vCPUs (Intel Xeon).", "r²SCAN single point, 9 runs (spin-polarised): from 22 s (46 atoms, 48 k-points, light settings) to 3.5 min (46 atoms, 144 k-points) on 16 vCPUs, summing to 11 min.", "r²SCAN relaxation (23 atoms, 144 k-points, spin-polarised, 6 steps): 1.8 min on 16 vCPUs (Intel Xeon).", "r²SCAN single point with band energies (23 atoms, 288 k-points, bands at 218 k-points, spin-polarised): 3.9 min on 16 vCPUs (Intel Xeon).", "Together these used 4.7 vCPU-hours."]}}